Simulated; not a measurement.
{"formula": "Ca3IrIn3Sn2", "space_group": "P-62m", "property": "plasma frequency and Fermi velocity", "method": {"name": "r²SCAN", "program": "The DFT code and BoltzTraP2 26.3.1", "known_error": "In our tests on 28 metals, its plasma frequencies missed the measured ones by 13% in the median and were mostly too high, most of all in the magnets Fe and FeSn, at 1.7 and 2.6 times the measured."}, "notes": ["BoltzTraP2 interpolated the bands from 209 irreducible k-points. The sums over the Fermi surface are at 300 K, without spin–orbit coupling. The plasma frequency is Drude's, unscreened. All electrons are taken to have one mean free path λ, which isn't calculated. Correlations that make electrons heavier are left out."], "structure": {"cell": {"a": 7.605, "c": 4.499}, "sites": [["Ca", "3f", 0.3979, 0, 0], ["Ir", "1a", 0, 0, 0], ["In", "3g", 0.7676, 0, 0.5], ["Sn", "2d", "1/3", "2/3", 0.5]], "relaxed_in": "r²SCAN", "starting_structure": "a calculated one from the Alexandria database"}, "values": {"plasma_frequency_eV": 3.5, "rms_fermi_velocity_1e5_m_per_s": 4.22, "resistivity_times_mean_free_path_1e-16_ohm_m2": 19.4, "lowest_plasma_frequency_eV": 3.47, "highest_plasma_frequency_eV": 3.51, "resistivity_times_mean_free_path_along_best_axis_1e-16_ohm_m2": 18.3, "resistivity_times_mean_free_path_along_worst_axis_1e-16_ohm_m2": 20.0}, "ground_state": {"method": "r²SCAN", "program": "dft", "energy_above_hull_meV_per_atom": 30, "magnetic_order": "none"}, "notes_on_the_results": {"notes": ["The plasma frequency is 3.51 eV in the ab plane and 3.47 along c, with a root mean square of 3.50. On their own k-mesh, these sums have 0.66 states per eV and atom at the Fermi level.", "The resistivity times λ is 20.0 × 10⁻¹⁶ Ω m² in the ab plane and 18.3 along c, with a harmonic mean of 19.4."]}, "run_times": {"this_property": ["r²SCAN single point with band energies (9 atoms, 225 k-points, bands at 42 k-points): 29 s on 4 vCPUs (AMD EPYC).", "r²SCAN single point with band energies, 4 runs (9 atoms, 225 k-points): from 14 s (bands at 96 k-points) to 27 s (bands at 320 k-points) on 16 vCPUs (AMD EPYC), summing to 79 s.", "BoltzTraP2, band interpolation and Boltzmann transport, 3 runs (9 atoms, 5 bands): from 6 s (42 irreducible k-points) to 6 s (209 irreducible k-points) on 4 vCPUs (AMD EPYC), summing to 18 s.", "Together these used 24 vCPU-minutes."]}}